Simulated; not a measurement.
{"formula": "YbF3", "space_group": "Pnma", "property": "orbital make-up of the electronic states", "method": {"name": "r²SCAN, with Löwdin's projections of the states", "program": "our DFT code", "known_error": "In our tests on 61 crystals, our DFT code and VASP agreed within 0.05 eV on a centre and 1 point on a share nine times in ten, but another choice of orbitals often changes a share by 10 to 60% of itself, and typically moves a centre by 0.1 eV, or by 0.3 for an early metal's d and 0.7 for a metal's p."}, "notes": ["Our DFT code projects the states on free atoms' orbitals, made orthogonal by Löwdin's method, and our own script averages over energy, so counts and shares are approximate.", "A shell's centre is the mean energy of the middle 80% of its filled states, over all its element's atoms, and its marks are the means around their 10% and 90% points. Its count includes its share of the bonds, so a formally empty shell has one too.", "What a shell has below the lowest energy that is counted, as in the 2s bands of N, O and F, is left out, so its count can be short.", "Energies are from the valence-band top, and states are counted down to −12 eV. A shell may have gaps between its marks, so its centre is a mean and needn't be a level. Weight in a distant band can pull a mark far out, and the centre too.", "The shares of the highest filled and the lowest empty state are means over any states that are degenerate with them. Those within 0.3 eV can differ, since a flatter band nearby can outweigh that state.", "The rest of the states lies in shells that aren't named, such as most elements' outer s, or in no orbital, as between the atoms. Most metals' empty p shells aren't projected on, so their neighbours' counts and shares take in part of that weight.", "The d shell of Yb is wide enough to take in part of the neighbours' states, so its weight in the filled states can be too high.", "These states are calculated without spin–orbit coupling, which would split Yb 4f.", "The remaining notes are on the crystal's structure and ground state.", "r²SCAN binds trivalent Yb too weakly, by about 0.6 eV for each Yb atom beyond its usual error, and divalent YbCl₂ by 0.4, in our tests against measurement. It also puts Yb's filled 4f levels too high, which narrows the gap of a compound of divalent Yb or closes it.", "Beside the open 4f shell of trivalent Ce, Eu or Yb, the gap in r²SCAN usually opens at the 4f levels, and was 4 to 8 times too narrow in our tests on five oxides.", "With spin–orbit coupling a gap in r²SCAN is usually too narrow, so it needn't be nearer the real one than the gap without.", "r²SCAN can choose the wrong magnetic order, or give one to a crystal that really has none."], "values": {"filled_shells": {"Yb 5d": {"electrons_per_atom": 0.9, "centre_eV": -3.8, "lower_mark_eV": -4.7, "upper_mark_eV": -2.3}, "Yb 4f": {"electrons_per_atom": 13.0, "centre_eV": -1.12, "lower_mark_eV": -2.4, "upper_mark_eV": -0.1}, "F 2p": {"electrons_per_atom": 5.6, "centre_eV": -2.9, "lower_mark_eV": -4.4, "upper_mark_eV": -1.5}}, "shares_within_0.3_eV_of_the_valence_band_top_percent": {"Yb 4f": 95, "F 2p": 4}, "shares_within_0.3_eV_of_the_conduction_band_bottom_percent": {"Yb 4f": 97, "F 2p": 3}, "shares_of_the_highest_filled_state_percent": {"Yb 4f": 91, "F 2p": 9, "the rest": 1}, "shares_of_the_lowest_empty_state_percent": {"Yb 4f": 99, "F 2p": 1}, "other_spins_edge_below_the_valence_band_top_eV": 0.93, "other_spins_edge_above_the_conduction_band_bottom_eV": 6.28, "top_and_bottom_have_opposite_spins": false}, "structure": {"cell": {"a": 6.062, "b": 6.785, "c": 4.598}, "sites": [["Yb", "4c", 0.1337, 0.25, 0.0445], ["F", "4c", 0.4697, 0.25, 0.8806], ["F", "8d", 0.1639, 0.5632, 0.8544]], "relaxed_in": "r²SCAN", "starting_structure": "a measured one from the Crystallography Open Database"}, "ground_state": {"method": "r²SCAN", "program": "our DFT code", "energy_above_hull_meV_per_atom": 0, "magnetic_order": "ferromagnetic"}, "run_times": {"this_property": ["Our DFT code, r²SCAN single point with density of states (16 atoms, 96 k-points, 864-point k-mesh for the density of states, spin-polarised): 82 s on 16 vCPUs (AMD EPYC)."]}}